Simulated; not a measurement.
{"formula": "La2ScTe2S2", "space_group": "I4/mmm", "property": "relaxed structure and formation energy", "method": {"name": "r²SCAN+rVV10", "program": "dft"}, "notes": ["A learned potential took the relaxation's first steps, and DFT finished it. No distortion of lower symmetry was looked for, except any that an order of spins or orbitals brings, so the crystal may be unstable against one.", "The values with spin–orbit coupling rest on a further run, with no atom moved. All the others leave it out.", "The hull is built from a list of measured and predicted phases of these elements, in the same method. Most of those were relaxed by a learned potential and then loosely by DFT, which in a few left the potential's cell as it was.", "In our tests the cohesive energies of 22 transition metals missed by 0.4 eV per atom on average, and a compound carries its elements' errors in proportion.", "The states at the Fermi level are averaged over about 0.1 eV.", "Our list of phases has no other structure of this formula, so none was compared."], "values": {"formation_energy_eV_per_atom": -2.044, "energy_above_hull_meV_per_atom": 86, "cohesive_energy_eV_per_atom": 5.45, "band_gap_eV": 0.0, "states_at_fermi_level_per_eV_per_atom": 0.56, "unenhanced_sommerfeld_coefficient_mJ_per_K2_per_mol_of_atoms": 1.32, "density_g_per_cm3": 5.61, "volume_Å3_per_atom": 27.15, "magnetic_order": "none", "formation_energy_with_spin_orbit_eV_per_atom": -2.041, "band_gap_with_spin_orbit_eV": 0.0, "states_at_fermi_level_with_spin_orbit_per_eV_per_atom": 0.56, "dimensions_of_bonding": 3, "is_polar": false, "nearest_neighbours_Å": {"Sc–S": 2.41, "Sc–Te": 2.94, "La–S": 3.13}, "neighbours": {"La": "4 S at 3.13 Å and 5 Te (1 at 3.25 and 4 at 3.54 Å)", "Sc": "4 S at 2.41 Å and 2 Te at 2.94 Å [ScS₄Te₂ octahedron]", "Te": "1 Sc at 2.94 Å and 5 La (1 at 3.25 and 4 at 3.54 Å)", "S": "2 Sc at 2.41 Å (180° apart) and 4 La at 3.13 Å"}, "shortest_distances_of_other_pairs_Å": {"La–Sc": 3.95, "La–La": 3.99}, "lowest_mixture_of_other_formulas": [{"formula": "La2Te3", "space_group": "Pnma", "share_of_atoms": 0.429, "formation_energy_eV_per_atom": -1.885, "structure_is_by_analogy": true}, {"formula": "Sc5S6", "space_group": "C2/m", "share_of_atoms": 0.314, "formation_energy_eV_per_atom": -2.245, "structure_is_from": "Alexandria"}, {"formula": "La2TeS2", "space_group": "P-3m1", "share_of_atoms": 0.143, "formation_energy_eV_per_atom": -2.344, "structure_is_by_analogy": true}, {"formula": "LaS", "space_group": "Fm-3m", "share_of_atoms": 0.114, "formation_energy_eV_per_atom": -2.466, "structure_is_from": "the Materials Project"}], "energy_above_that_mixture_meV_per_atom": 86}, "structure": {"cell": {"a": 4.82, "c": 16.365}, "sites": [["La", "4e", 0, 0, 0.3781], ["Sc", "2a", 0, 0, 0], ["Te", "4e", 0, 0, 0.1795], ["S", "4c", 0, 0.5, 0]], "relaxed_in": "r²SCAN+rVV10", "before_relaxation": {"source": "a calculated one from the Alexandria database", "space_group": "I4/mmm", "cell": {"a": 4.849, "c": 16.368}, "sites": [["La", "4e", 0, 0, 0.3798], ["Sc", "2a", 0, 0, 0], ["Te", "4e", 0, 0, 0.1802], ["S", "4c", 0, 0.5, 0]]}}, "notes_on_the_results": {"notes": ["Through its 5 Te and 4 S, La shares faces with 5 La and 4 Sc, edges with 4 La, and corners with 8 La and 1 Sc. Through its 2 Te and 4 S, Sc shares faces with 8 La, and corners with 2 La and 4 Sc (Sc–S–Sc 180°).", "The formation energy is relative to double hcp La, hcp Sc (ferromagnetic in r²SCAN+rVV10, unlike the real metal; the moments lower that metal by about 40 meV per Sc atom), trigonal Te and orthorhombic S₈.", "No lower state came from starting with parallel or opposed spins. The first, coarse run had moments, which died in the relaxation."], "on_the_method": {"known_error": "On compounds with a large volume per atom in our tests, it missed measured formation enthalpies by 0.06 eV per atom and volumes by 1.7% on average. Its competing phases and elements may have used any of our builds. Put on one zero, their energies agreed within 0.13 meV per atom in nine of ten, but about one magnetic run in fifty ended in another state."}}, "run_times": {"relaxation_and_ground_state": ["The learned potential PET-MAD, first guess at the structure, which DFT may not use (7 atoms): 14 s on 4 vCPUs (AMD EPYC).", "r²SCAN+rVV10 single point, 8 runs (7 atoms): from 8 s (200 k-points, light settings) to 16 s (512 k-points) on 4 vCPUs (Intel Xeon), summing to 91 s.", "r²SCAN+rVV10 single point, 3 runs (14 atoms, spin-polarised, light settings): from 8 s (128 k-points) to 13 s (144 k-points) on 16 vCPUs (Intel Xeon), summing to 33 s.", "r²SCAN+rVV10 relaxation, 3 runs (7 atoms): from 11 s (512 k-points, 5 steps) to 19 s (243 k-points, spin-polarised, 6 steps) on 16 vCPUs (Intel Xeon), summing to 44 s.", "r²SCAN+rVV10 single point with band energies (7 atoms, 243 k-points, bands at 127 k-points): 16 s on 16 vCPUs (Intel Xeon).", "r²SCAN+rVV10 single point with density of states (7 atoms, 147 k-points, 1,176-point k-mesh for the density of states): 18 s on 16 vCPUs (Intel Xeon).", "r²SCAN+rVV10+SOC single point with density of states (7 atoms, 147 k-points, 1,176-point k-mesh for the density of states): 27 s on 16 vCPUs (Intel Xeon).", "Together these used 44 vCPU-minutes."]}}